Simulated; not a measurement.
{"formula": "Ca2CuAu2", "space_group": "Immm", "property": "relaxed structure and formation energy", "method": {"name": "r²SCAN", "program": "our DFT code", "known_error": "On alloys and other crystals with few anions or none in our tests, it missed measured formation enthalpies by 0.05 eV per atom and volumes by 1.5% on average. Its competing phases and elements may have used any of our builds. Put on one zero, their energies agreed within 0.13 meV per atom in nine of ten, but about one magnetic run in fifty ended in another state."}, "notes": ["A learned potential took the relaxation's first steps, and DFT finished it. No distortion of lower symmetry was looked for, except any that an order of spins or orbitals brings, so the crystal may be unstable against one.", "The values with spin–orbit coupling rest on a further run, with no atom moved. All the others leave it out. In our tests on six compounds, our DFT code and VASP differed by 0.01 eV per atom on average in the coupling's effect on the formation energy.", "The hull is built from a list of measured and predicted phases of these elements, in the same method. Most of those were relaxed by a learned potential and then loosely by DFT, which in a few left the potential's cell as it was.", "In our tests the cohesive energies of 22 transition metals missed by 0.4 eV per atom on average, and a compound carries its elements' errors in proportion.", "The states at the Fermi level are averaged over about 0.1 eV.", "The formation energy is relative to fcc Ca, fcc Cu and fcc Au.", "Our list of phases has no other structure of this formula, so none was compared."], "values": {"formation_energy_eV_per_atom": -0.6, "energy_above_hull_meV_per_atom": 82, "cohesive_energy_eV_per_atom": 3.58, "band_gap_eV": 0.0, "states_at_fermi_level_per_eV_per_atom": 0.39, "unenhanced_sommerfeld_coefficient_mJ_per_K2_per_mol_of_atoms": 0.92, "density_g_per_cm3": 8.05, "volume_Å3_per_atom": 22.17, "magnetic_order": "none", "formation_energy_with_spin_orbit_eV_per_atom": -0.611, "band_gap_with_spin_orbit_eV": 0.0, "states_at_fermi_level_with_spin_orbit_per_eV_per_atom": 0.41, "dimensions_of_bonding": 3, "is_polar": false, "nearest_neighbours_Å": {"Cu–Au": 2.63, "Ca–Au": 3.04}, "neighbours": {"Ca": "6 Au (2 at 3.04 and 4 at 3.09 Å), 4 Cu (2 at 3.31 and 2 at 3.54 Å) and 5 Ca (1 at 3.52 and 4 at 3.80 Å)", "Cu": "4 Au at 2.63 Å and 8 Ca (4 at 3.31 and 4 at 3.54 Å) [distorted icosahedron]", "Au": "2 Cu at 2.63 Å (105° apart), 1 Au at 2.91 Å and 6 Ca (2 at 3.04 and 4 at 3.09 Å)"}, "lowest_mixture_of_other_formulas": [{"formula": "CaAu", "space_group": "P2_1/m", "share_of_atoms": 0.8, "formation_energy_eV_per_atom": -0.853, "structure_is_by_analogy": true}, {"formula": "Cu", "share_of_atoms": 0.2}], "energy_above_that_mixture_meV_per_atom": 82}, "structure": {"cell": {"a": 4.17, "b": 6.135, "c": 8.668}, "sites": [["Ca", "4i", 0, 0, 0.2971], ["Cu", "2b", 0, 0.5, 0.5], ["Au", "4g", 0, 0.2626, 0]], "relaxed_in": "r²SCAN", "before_relaxation": {"source": "a calculated one from the Alexandria database", "space_group": "Immm", "cell": {"a": 4.239, "b": 6.197, "c": 8.717}, "sites": [["Ca", "4i", 0, 0, 0.2971], ["Cu", "2b", 0, 0.5, 0.5], ["Au", "4g", 0, 0.263, 0]]}}, "notes_on_the_results": {"notes": ["No lower state came from starting with parallel spins."]}, "run_times": {"relaxation_and_ground_state": ["The learned potential PET-MAD, first guess at the structure, which DFT may not use (5 atoms): 16 s on 4 vCPUs (AMD EPYC).", "Our DFT code, r²SCAN single point, 5 runs (5 atoms): from 7 s (96 k-points, spin-polarised) to 13 s (768 k-points) on 4 vCPUs (AMD EPYC), summing to 47 s.", "Our DFT code, r²SCAN relaxation (5 atoms, 360 k-points, 6 steps): 18 s on 4 vCPUs (AMD EPYC).", "Our DFT code, r²SCAN relaxation (5 atoms, 768 k-points, 6 steps): 11 s on 16 vCPUs (AMD EPYC).", "Our DFT code, r²SCAN single point with band energies (5 atoms, 576 k-points, bands at 323 k-points): 7 s on 16 vCPUs (AMD EPYC).", "Our DFT code, r²SCAN single point with density of states (5 atoms, 256 k-points, 2,048-point k-mesh for the density of states): 14 s on 4 vCPUs (AMD EPYC).", "Our DFT code, r²SCAN+SOC single point with density of states (5 atoms, 256 k-points, 2,048-point k-mesh for the density of states): 23 s on 16 vCPUs (AMD EPYC).", "Together these used 17 vCPU-minutes."]}}